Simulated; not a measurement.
{"formula": "NdVO4", "space_group": "I4_1/amd", "property": "relaxed structure and ground state", "method": {"name": "vdW-DF3-opt2", "program": "VASP 6.6.1", "in_general": "The crystal is relaxed with density functional theory in VASP, a plane-wave PAW code, using vdW-DF3-opt2, a nonlocal van der Waals functional, with spin. DFT starts from a learned potential's guess (PET-MAD or PET-OMat) where that lies near the starting structure, and from the starting structure too where the guess goes far. A few collinear magnetic orders are tried wherever a moment survives, and the relaxation keeps the starting symmetry unless such an order lowers it. All this is at 0 K, for perfectly ordered crystals, without zero-point energy, spin–orbit coupling or a Hubbard U. VASP gives the energies, forces and stresses, and our own optimiser moves the atoms and the cell, with the stress corrected for the finite cutoff.", "caveats": ["Holding 4f in the core can leave false steps in formation energy against La and Lu, which keep it in the valence. We haven't measured them in vdW-DF3-opt2. A frozen 4f shell overstates the lanthanides' contraction. In our r²SCAN tests against measured cells, insulators' volumes were typically 2% too large with Pr or Nd and 1 to 2% too small with Dy to Tm, against 0.5% too large with Y, La or Lu.", "Our PAW files hold the 4f electrons of Nd in the core, as those of a trivalent ion, so its 4f moments and levels are left out unless a method treats that shell by name."]}, "notes": ["Nd is calculated as trivalent, with its 4f electrons held in the core, so their moment and levels are left out.", "Holding 4f in the core can leave false steps in formation energy against La and Lu, which keep it in the valence. We haven't measured them in vdW-DF3-opt2. A frozen 4f shell overstates the lanthanides' contraction. In our r²SCAN tests against measured cells, insulators' volumes were typically 2% too large with Pr or Nd and 1 to 2% too small with Dy to Tm, against 0.5% too large with Y, La or Lu."], "values": {"volume_Å3_per_atom": 14.5, "density_g_per_cm3": 4.95, "formation_energy_eV_per_atom": -3.184, "band_gap_eV": 2.91, "least_direct_gap_eV": 2.91, "magnetic_order_without_4f_moments": "none"}, "structure": {"origin_choice": 2, "cell": {"a": 7.354, "c": 6.436}, "sites": [["Nd", "4a", 0, 0.75, 0.125], ["V", "4b", 0, 0.25, 0.375], ["O", "16h", 0, 0.0698, 0.2053]], "relaxed_in": "vdW-DF3-opt2", "starting_structure": "a measured one from the Crystallography Open Database", "before_relaxation": {"space_group": "I4_1/amd", "origin_choice": 2, "cell": {"a": 7.33, "c": 6.43}, "sites": [["Nd", "4a", 0, 0.75, 0.125], ["V", "4b", 0, 0.25, 0.375], ["O", "16h", 0, 0.06, 0.225]]}}, "measured": ["Measured at an unlisted temperature: a = 7.330 Å and c = 6.430 Å (Milligan and Vernon, Journal of Physical Chemistry 56, 145, 1952; COD 1527827). The relaxed volume is 0.8% larger. In the measured cell, the relaxed fractional coordinates put every atom within 0.15 Å of its measured place."], "notes_on_the_results": {"notes": ["Relaxed NdVO₄: space group I4_1/amd, 12 atoms in the primitive cell, 14.50 Å³ per atom, 4.95 g/cm³", "Neighbours: Nd has 8 O (4 at 2.41 and 4 at 2.51 Å) [distorted NdO₈ triangular dodecahedron]. V has 4 O at 1.72 Å [VO₄ tetrahedron, angles 101 to 114°]. O has 1 V at 1.72 Å and 2 Nd at 2.41 and 2.51 Å. The shortest Nd–V distance is 3.22 Å.", "DFT ends in this structure both from the starting structure and from a learned potential's guess.", "Formation energy: −3.184 eV per atom, from double hcp Nd (space group P6_3/mmc), bcc V (space group Im-3m) and O₂ molecules.", "Magnetism: no moments survive from a start with parallel spins. Nd's 4f moment is left out, since its 4f electrons are held in the core.", "Band gap (vdW-DF3-opt2): 2.91 eV, direct, at Γ."]}, "run_times": {"this_calculation": ["The learned potential PET-OMat, first guess at the structure, which DFT may not use (12 atoms): 9 s on 4 vCPUs (AMD EPYC).", "VASP, vdW-DF3-opt2 single point, 3 runs (12 atoms): from 37 s to 67 s (both of those: 3×3×3 k-mesh, spin-polarised, light settings) on 16 vCPUs, summing to 2.4 min.", "The learned potential PET-OMat, finite-difference Hessian to precondition DFT's relaxation, 2 runs (12 atoms): 8 s each on 4 vCPUs (Intel Xeon).", "VASP, vdW-DF3-opt2 relaxation, 2 runs (12 atoms, 3×3×3 k-mesh): 86 s (3 steps) and 3.8 min (5 steps) on 16 vCPUs.", "VASP, vdW-DF3-opt2 single point with band energies (12 atoms, 45 k-points, bands at 79 k-points): 2.2 min on 16 vCPUs (AMD EPYC).", "Together these used 2.7 vCPU-hours."]}}